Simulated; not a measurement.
{"material": "Lu3Cu4Ge4", "space_group": "Immm (71)", "method": "Plane-wave PAW DFT in our DFT code, on a perfect, fully ordered crystal, which may really be disordered, or stable only at another pressure or temperature. The main method, r²SCAN, relaxed it at 0 K within its space group, and searched its primitive cell for a lower electronic or magnetic state. Its Fermi surface is in r²SCAN, PBEsol, LAK (the meta-GGA of Lebeda, Aschebrock and Kümmel), HSE06 and r²SCAN with spin–orbit coupling, all from that structure and any moments, with no further search. Spin–orbit coupling is left out unless it's named. The interpolated bands were cut into sheets at a row of energies, for a thermal mean at 295 K, and Chambers's formula was summed over the electrons' semiclassical orbits on them, without magnetic breakdown. Except in any section on phonons, the scattering isn't calculated. Every state is assumed to have either the same mean free path λ or the same relaxation time, whose size then cancels from the weak-field Hall coefficient. In r²SCAN with spin–orbit coupling the sheets are the program's coarser ones, since the run with the usual ones failed. The Hall tensors for assumed scattering in r²SCAN with spin–orbit coupling, at 295 K, and any bands' parts of them, come instead from further runs, in which our own code summed the weak-field limit of Chambers's formula over the sheets' triangles, with no orbits. Those sheets were cut at the usual accuracy, though in r²SCAN with spin–orbit coupling without the program's optional refinement.", "definitions": "The Hall tensor R is that of E = (R B) × J, and is negative for electrons. Its mean is a third of its trace. The Hall density is 1/|eR|, from that mean, and counts the carriers only for a single round pocket. ρλ is the resistivity times an equal path, and its mean is that of the mean conductivity. The Hall mobility is the size of the mean R over the mean resistivity, so in an anisotropic metal it mixes directions. It's left out where the anisotropy is extreme, or puts it above the mobility for every choice of axes. The ballistic conductance is per area of the named plane. x lies along a, y in the plane of a and b, and z at right angles to both.", "tests": "Our tests, as shares of a Hall tensor's largest component (or of 0.5e-10 m³/C, if that is more), for assumed scattering: in the main method, finer meshes and sheets moved about 4,000 metals' tensors at 0 K by a median 0.3%, about one in 100 by over 10%, and the worst by 56%. Our own sum over the triangles stands in for the orbits where the usual sheets failed, where ρλ differs over tenfold between directions, or where the tensors at 0 and 295 K lie very far apart. In PBEsol, VASP with BoltzTraP2 repeated 131 cells of up to 8 atoms within a median 2.5% for equal paths and 5% for equal times, though a tenth were over about 20% off, and the worst 73%. The finer settings moved the mean transverse magnetoresistance at 100 T nm by a median 0.3% of itself and up to 20%, where it's over 0.001%. HSE06's k-mesh is twice as coarse as the others', and neither it nor the phonons' meshes were tested.", "lab_check": "Our Hall coefficients missed their lab check, which was fixed beforehand for equal paths. In 15 nonmagnetic compounds at room temperature, two of them silicides and none an aluminide, the main method's differed from the measured ones by a median 59%, with one sign wrong, and 5 of 14 elements' signs were wrong too. For equal times the compounds' differed by 57%, with no sign wrong. With the phonons' own scattering they differed by 39%, with no sign wrong, in the 14 that gave a value. Most of the measurements are of films or were read off figures, and three doubtful ones were left out. Other studies of three of our worst misses, which we looked for only afterwards, differ from those used by up to tenfold and lie nearer to ours, so these figures may overstate our errors up to twofold.", "series": ["Crystals in Immm with 4 Cu, 2+2 Ge and 1+2 X in the primitive cell: Hall coefficients"], "doubts": ["Some of these results are doubtful; see the notes after them."], "with_the_phonons'_scattering": "Its phonons weren't calculated, so its stability is unchecked too.", "Hall_coefficient_at_295_K_for_assumed_scattering_1e-10_m3_C": {"r²SCAN": {"equal_mean_free_paths": {"field along a": 4.92, "field along b": 4.71, "field along c": 10.7, "mean": 6.76}, "equal_relaxation_times": {"field along a": 5.48, "field along b": -0.224, "field along c": 9.34, "mean": 4.87}}, "PBEsol": {"equal_mean_free_paths": {"field along a": 6.39, "field along b": 2.74, "field along c": 10.5, "mean": 6.54}, "equal_relaxation_times": {"field along a": 7.5, "field along b": -1.09, "field along c": 9.17, "mean": 5.19}}, "LAK": {"equal_mean_free_paths": {"field along a": 5.29, "field along b": 4.14, "field along c": 10.6, "mean": 6.67}, "equal_relaxation_times": {"field along a": 6.25, "field along b": -0.083, "field along c": 9.46, "mean": 5.21}}, "HSE06": {"equal_mean_free_paths": {"field along a": 5.32, "field along b": 7.24, "field along c": 11.1, "mean": 7.89}, "equal_relaxation_times": {"field along a": 6.29, "field along b": 1.1, "field along c": 9.39, "mean": 5.59}}, "r²SCAN with spin–orbit coupling": {"equal_mean_free_paths": {"field along a": 5.06, "field along b": 4.95, "field along c": 10.8, "mean": 6.92}, "equal_relaxation_times": {"field along a": 5.8, "field along b": -0.181, "field along c": 9.44, "mean": 5.02}}}, "its_mean_for_equal_paths": {"sign": "All 5 methods with a value have it positive, though they share that assumption.", "range_across_methods_1e-10_m3_C": 1.35, "as_percent_of_their_mean_size": 19.0}, "from_that_mean": {"r²SCAN": {"sign": "as of holes", "Hall_density_1e22_per_cm3": 0.923, "Hall_density_per_atom": 0.154, "Hall_mobility_for_each_nm_of_path_cm2_V_s": 2.27}, "PBEsol": {"sign": "as of holes", "Hall_density_1e22_per_cm3": 0.954, "Hall_density_per_atom": 0.159, "Hall_mobility_for_each_nm_of_path_cm2_V_s": 2.31}, "LAK": {"sign": "as of holes", "Hall_density_1e22_per_cm3": 0.936, "Hall_density_per_atom": 0.156, "Hall_mobility_for_each_nm_of_path_cm2_V_s": 2.24}, "HSE06": {"sign": "as of holes", "Hall_density_1e22_per_cm3": 0.791, "Hall_density_per_atom": 0.132, "Hall_mobility_for_each_nm_of_path_cm2_V_s": 2.62}, "r²SCAN with spin–orbit coupling": {"sign": "as of holes", "Hall_density_1e22_per_cm3": 0.901, "Hall_density_per_atom": 0.15, "Hall_mobility_for_each_nm_of_path_cm2_V_s": 2.32}}, "by_band_in_r²SCAN_for_equal_paths": {"about": "The bands near the Fermi level, upwards in energy, but for those with next to no part. Two that a screw axis sticks together on a face of the zone count as one.", "bands": [{"percent_of_the_conductivity": 0.6, "part_of_the_mean_Hall_coefficient_1e-10_m3_C": 0.481}, {"percent_of_the_conductivity": 42.8, "part_of_the_mean_Hall_coefficient_1e-10_m3_C": 3.68}, {"percent_of_the_conductivity": 56.5, "part_of_the_mean_Hall_coefficient_1e-10_m3_C": 2.67}, {"percent_of_the_conductivity": 0.1, "part_of_the_mean_Hall_coefficient_1e-10_m3_C": -0.061}]}, "magnetoresistance": {"about": "The rise of the resistivity in a field, in % and to no finer than 0.001, for equal paths. It depends only on the field times the path. A mean is over fields and currents along x, y and z. These values have no lab check.", "transverse_mean": {"r²SCAN": {"100 T nm": 1.5, "1000 T nm": 37.0}, "PBEsol": {"100 T nm": 1.6, "1000 T nm": 40.0}, "LAK": {"100 T nm": 1.5, "1000 T nm": 36.0}, "HSE06": {"100 T nm": 1.5, "1000 T nm": 36.0}, "r²SCAN with spin–orbit coupling": {"100 T nm": 1.5, "1000 T nm": 37.0}}, "longitudinal_mean": {"r²SCAN": {"100 T nm": 0.5, "1000 T nm": 8.5}, "PBEsol": {"100 T nm": 0.57, "1000 T nm": 8.7}, "LAK": {"100 T nm": 0.45, "1000 T nm": 7.6}, "HSE06": {"100 T nm": 0.45, "1000 T nm": 7.8}, "r²SCAN with spin–orbit coupling": {"100 T nm": 0.47, "1000 T nm": 8.3}}, "in_r²SCAN_at_100_T_nm": {"field along x": {"current along x": 0.24, "current along y": 1.7, "current along z": 2.2}, "field along y": {"current along x": 0.85, "current along y": 0.53, "current along z": 2.0}, "field along z": {"current along x": 1.1, "current along y": 1.4, "current along z": 0.73}}}, "Fermi_surface": {"r²SCAN": {"rho_lambda_1e-16_ohm_m2": {"along a": 21.6, "along b": 31.1, "along c": 44.9, "mean": 29.8}, "mean_speed_1e5_m_s": 6.7, "ballistic_conductance_1e15_S_m2": {"(001)": 0.189, "(100)": 0.299, "(010)": 0.227, "(110)": 0.295, "(101)": 0.294, "(011)": 0.231, "(111)": 0.29}}, "PBEsol": {"rho_lambda_1e-16_ohm_m2": {"along a": 20.3, "along b": 30.5, "along c": 42.0, "mean": 28.3}, "mean_speed_1e5_m_s": 6.23, "ballistic_conductance_1e15_S_m2": {"(001)": 0.2, "(100)": 0.318, "(010)": 0.234, "(110)": 0.311, "(101)": 0.312, "(011)": 0.239, "(111)": 0.306}}, "LAK": {"rho_lambda_1e-16_ohm_m2": {"along a": 21.8, "along b": 31.1, "along c": 44.3, "mean": 29.8}, "mean_speed_1e5_m_s": 6.76, "ballistic_conductance_1e15_S_m2": {"(001)": 0.192, "(100)": 0.297, "(010)": 0.227, "(110)": 0.294, "(101)": 0.293, "(011)": 0.231, "(111)": 0.29}}, "HSE06": {"rho_lambda_1e-16_ohm_m2": {"along a": 21.8, "along b": 31.9, "along c": 44.3, "mean": 30.1}, "mean_speed_1e5_m_s": 7.98, "ballistic_conductance_1e15_S_m2": {"(001)": 0.19, "(100)": 0.294, "(010)": 0.222, "(110)": 0.291, "(101)": 0.291, "(011)": 0.228, "(111)": 0.288}}, "r²SCAN with spin–orbit coupling": {"rho_lambda_1e-16_ohm_m2": {"along a": 21.6, "along b": 31.2, "along c": 45.0, "mean": 29.9}, "mean_speed_1e5_m_s": 6.66, "ballistic_conductance_1e15_S_m2": {"(001)": 0.189, "(100)": 0.298, "(010)": 0.227, "(110)": 0.295, "(101)": 0.294, "(011)": 0.23, "(111)": 0.29}}}, "at_0_K": {"Hall_coefficient_1e-10_m3_C": {"r²SCAN": {"equal_mean_free_paths": {"field along a": 3.36, "field along b": 4.62, "field along c": 10.6, "mean": 6.21}, "equal_relaxation_times": {"field along a": 4.65, "field along b": -0.057, "field along c": 9.38, "mean": 4.66}}}, "largest_change_of_a_component_with_finer_meshes_and_sheets_in_r²SCAN": {"equal_mean_free_paths": {"1e-10_m3_C": 0.025, "percent_of_the_largest_component": 0.2}, "equal_relaxation_times": {"1e-10_m3_C": 0.005, "percent_of_the_largest_component": 0.1}}}, "copper_calculated_likewise": {"Hall_coefficient_at_295_K_1e-10_m3_C": {"with_the_phonons'_scattering": {"r²SCAN": -0.399, "PBEsol": -0.389, "RPBE": -0.477}, "equal_mean_free_paths": {"r²SCAN": -0.357, "PBEsol": -0.358, "LAK": -0.35, "HSE06": -0.375}, "equal_relaxation_times": {"r²SCAN": -0.452, "PBEsol": -0.453, "LAK": -0.444, "HSE06": -0.472}}, "transverse_magnetoresistance_at_100_T_nm_percent": {"r²SCAN": 0.027, "PBEsol": 0.027, "LAK": 0.027, "HSE06": 0.028}}, "structure_in_r²SCAN": {"conventional_cell": {"lengths_A": [4.101, 6.5641, 13.6035], "angles_deg": [90.0, 90.0, 90.0]}, "primitive_vectors_A": [[-2.0505, 3.2821, 6.8017], [2.0505, -3.2821, 6.8017], [2.0505, 3.2821, -6.8017]], "fractional_sites": [["Lu", 0.0, 0.0, 0.0], ["Lu", 0.3708, 0.8708, 0.5], ["Lu", 0.6292, 0.1292, 0.5], ["Cu", 0.6385, 0.3296, 0.3089], ["Cu", 0.0207, 0.3296, 0.6911], ["Cu", 0.9793, 0.6704, 0.3089], ["Cu", 0.3615, 0.6704, 0.6911], ["Ge", 0.693, 0.5, 0.193], ["Ge", 0.307, 0.5, 0.807], ["Ge", 0.2167, 0.2167, 0.0], ["Ge", 0.7833, 0.7833, 0.0]]}, "notes_on_the_results": {"doubts": ["For a field along at least one axis, the Hall coefficient's sign depends on the scattering.", "In r²SCAN its ρλ differs 2.1-fold between directions, so a polycrystal's Hall coefficient can lie far from this mean."]}, "run_times": ["relaxation of the crystal in our DFT code, with no result as it ran out of memory: 978 s on 32 vCPUs (Intel Xeon).", "r²SCAN relaxation of the crystal, with a search for lower electronic states, in our DFT code (11 atoms): 108 s on one H100.", "r²SCAN Fermi sheets at 295 K, with their orbits in a magnetic field, in our DFT code (11 atoms): 410 s on 16 vCPUs (Intel Xeon).", "r²SCAN Fermi sheets at 0 K, with their orbits in a magnetic field, in our DFT code, 2 runs (11 atoms): 61 to 139 s each on 16 vCPUs (AMD EPYC).", "PBEsol Fermi sheets at 295 K, with their orbits in a magnetic field, in our DFT code (11 atoms): 230 s on 16 vCPUs (Intel Xeon).", "LAK Fermi sheets at 295 K, with their orbits in a magnetic field, in our DFT code (11 atoms): 220 s on 16 vCPUs (AMD EPYC).", "HSE06 Fermi sheets at 295 K, with their orbits in a magnetic field, in our DFT code (11 atoms): 508 s on 16 vCPUs (AMD EPYC).", "r²SCAN with spin–orbit coupling Fermi sheets at 295 K, with their orbits in a magnetic field, in our DFT code, in which at least one calculation stopped for want of memory, 2 runs: 265 to 569 s each on 16 vCPUs (Intel Xeon).", "r²SCAN with spin–orbit coupling Fermi sheets at 295 K, with their orbits in a magnetic field, in our DFT code (11 atoms): 199 s on 32 vCPUs (Intel Xeon).", "r²SCAN with spin–orbit coupling Fermi sheets at 295 K, for the sum over their triangles, in our DFT code, in which at least one calculation stopped for want of memory: 518 s on 16 vCPUs (Intel Xeon).", "r²SCAN with spin–orbit coupling Fermi sheets at 295 K, for the sum over their triangles, in our DFT code (11 atoms): 214 s on 32 vCPUs (AMD EPYC)."]}